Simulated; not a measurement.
{"formula": "AmB2O4Cl", "space_group": "P-1", "property": "band gap", "method": {"name": "HSE06, without phonons or spin–orbit coupling", "program": "our DFT code", "known_error": "We have no test on such magnets, and in our tests on four magnetic dioxides of actinides HSE06 missed the measured gap by 0.3 eV on average."}, "notes": ["The least direct gap is taken within one spin.", "With americium this gap may depend on the code: in our one test, of its diiodide, VASP's was 0.4 eV narrower than our DFT code's.", "Spin–orbit coupling, which is left out, splits a partly filled f shell, and may change this gap markedly.", "Coordinates of k are in the reciprocal axes of the conventional cell.", "The remaining notes are on the crystal's structure and ground state.", "Nearly all the compounds of Am from which the hull is built are copies of like elements' compounds, so a missing competing phase is likelier than usual.", "A partly filled 5f shell has several states in r²SCAN, and a calculation can end in one that is up to 0.1 eV per atom above the lowest, with another gap and another ranking of the magnetic orders. In our tests against measurement, r²SCAN bound trivalent americium too weakly, by about 0.8 eV for each Am atom, and tetravalent by 0.4. So it can make americium divalent where it really isn't.", "The ground state's moments on americium are the spins alone, without the orbital moments that spin–orbit coupling brings. In trivalent americium, the usual kind, the orbital moment cancels the spin, so americium may really have no moment.", "r²SCAN puts the filled 5f levels of americium too high and the empty ones too low, so the real gap may be much wider than r²SCAN's, as it was by 1.5 to 2 eV in our tests of three dioxides.", "r²SCAN can choose the wrong magnetic order, or give one to a crystal that really has none."], "caution": "The crystal's structure or ground state is in some doubt; see the notes after the results.", "values": {"band_gap_eV": 3.28, "gap_type": "indirect, but nearly direct", "valence_top_at": "Γ", "conduction_bottom_at": "zone-boundary point k = (0, 0, 0.5)", "least_direct_gap_eV": 3.29, "least_direct_gap_at": "Γ", "band_gap_with_spin_orbit_eV": null}, "structure": {"cell": {"a": 4.189, "b": 6.533, "c": 8.037, "alpha": 82.52, "beta": 87.98, "gamma": 71.72}, "sites": [["Am", "2i", 0.2108, 0.0369, 0.2204], ["B", "2i", 0.1733, 0.3457, 0.8515], ["B", "2i", 0.431, 0.4388, 0.1967], ["O", "2i", 0.093, 0.4646, 0.1737], ["O", "2i", 0.169, 0.1473, 0.9185], ["O", "2i", 0.369, 0.7648, 0.7843], ["O", "2i", 0.4886, 0.3697, 0.8163], ["Cl", "2i", 0.1366, 0.2037, 0.5422]], "relaxed_in": "r²SCAN", "starting_structure": "a guess, made by putting other elements into another crystal's structure, with its cell estimated from like compounds, by learned potentials and a fit to DFT's volumes"}, "ground_state": {"method": "r²SCAN", "program": "our DFT code", "energy_above_hull_meV_per_atom": 16, "band_gap_eV": 0.65, "band_gap_with_spin_orbit_eV": 0.5, "magnetic_order": "ferromagnetic", "kind_of_order_is_decided_in_this_method": false}, "notes_on_the_results": {"notes": ["Both edges belong to the majority spin.", "HSE06 with spin–orbit coupling isn't set up here for magnets. The change that the coupling makes in r²SCAN would leave a gap of 3.14 eV, but what it does to this partly filled shell there needn't hold in HSE06.", "The remaining notes are on the crystal's structure and ground state.", "The magnetic order is undecided, since the lowest states are too close to rank with confidence."]}, "run_times": {"this_property": ["Our DFT code, HSE06 single point with band energies, 2 runs (16 atoms, 40 k-points, bands at 6 k-points, spin-polarised): 6.6 to 7.7 min each on 16 vCPUs (Intel Xeon).", "Our DFT code, PBEsol+U single point, 2 runs (16 atoms, 18 k-points, spin-polarised): 23 to 42 s each on 4 vCPUs (Intel Xeon).", "Our DFT code, PBEsol+U search for the lowest filling of the orbitals (16 atoms, 18 k-points, spin-polarised, light settings): 76 s on 4 vCPUs (Intel Xeon).", "Together these used 4.0 vCPU-hours."]}}